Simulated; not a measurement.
{"material": "Si₀.₈₇₅Ge₀.₁₂₅/Si₀.₅₆₂₅Ge₀.₄₃₇₅ on Si₀.₇₅Ge₀.₂₅(001)", "family": "junctions of silicon, germanium and tin", "design": {"substrate": "Si0.75Ge0.25", "face": "001", "first": "Si0.875Ge0.125", "second": "Si0.5625Ge0.4375"}, "junction": "Si₀.₈₇₅Ge₀.₁₂₅/Si₀.₅₆₂₅Ge₀.₄₃₇₅ on Si₀.₇₅Ge₀.₂₅(001)", "substrate": "Si0.75Ge0.25", "face": "001", "method": "VASP. Each layer is strained to the substrate's lattice and relaxed in r²SCAN+rVV10. Its band edges are HSE06's, plus the shift that spin–orbit coupling gives the valence edge in r²SCAN. A superlattice of the two, relaxed in r²SCAN, lines them up. An alloy's conduction edge is the centre of its lowest unfolded valley. Its valence edge comes from the centre of its cell's three top levels, split again by the standard three-band formula, with its parents' calculated splitting under this strain and the cell's own strength of spin–orbit coupling.", "check_against_measurements": {"summary": "Against 19 measured junctions on (001), the barrier for holes missed by 0.10 eV on average, which passed narrowly. Most were measured by only one laboratory each, 17 have pure silicon as one side, and only three differ in tin, by up to 10%. The four barriers for electrons all join silicon to alloys with at most 35% germanium, so those in germanium-rich or tin alloys are unchecked, as are junctions of germanium with its tin alloys, the (110) face and the gaps.", "properties": {"barrier for holes": {"bar": "met", "least_change_taken_as_resolved": "0.2 eV"}, "barrier for electrons": {"bar": "missed, with only four measured junctions against the six needed, though those were 0.05 eV off on average", "least_change_taken_as_resolved": "0.2 eV"}}}, "limits": "The atoms are at rest and the interfaces abrupt. Each layer is taken as coherent and uniform, whether or not it could be grown so. This method's gaps are mostly too small, by up to about 0.3 eV in cubic III–V compounds, 0.5 in cubic II–VI ones and 0.9 in ZnO, so it can close a narrow gap that is really open. Against the centre of the top levels in cells of 256 atoms, in r²SCAN without spin–orbit coupling, an alloy's valence edge was mostly within 0.04 eV, but up to 0.12 too low in alloys of very unlike anions, whose highest, partly localised level lay up to 0.18 above it. The small cell also mixes the valleys, so the conduction edge can lie 0.3 eV above the cell's lowest level, and is then uncertain by about 0.1.", "definition": "A barrier is the step in energy that a carrier meets in passing from the first layer into the second, as the mean of the superlattice's two interfaces. For electrons it is the second layer's conduction edge less the first's, and for holes the first layer's valence edge less the second's.", "barriers_eV": {"HSE06": {"electrons": 0.208, "holes": -0.229}, "HSE06 with spin–orbit coupling": {"electrons": 0.208, "holes": -0.269}}, "alignment_as_calculated": "of type II, with electrons in the first layer and holes in the second, whose edges lie 0.73 eV apart", "first_layer": {"material": "Si0.875Ge0.125", "cell": "one special quasirandom structure of 32 atoms", "unstrained_a_by_Vegards_law_A": 5.459, "mean_strain_in_plane_percent": 0.49, "strain_along_growth_axis_percent": -0.5, "mean_tensile_stress_in_plane_GPa": 1.0, "mean_bond_lengths_A": {"Ge–Ge": 2.432, "Si–Ge": 2.392, "Si–Si": 2.36}, "band_gap_eV": {"HSE06": 1.011, "HSE06 with spin–orbit coupling": 0.997}, "HSE06_valleys_above_conduction_edge_eV": {"Δ": [0.09, 0.1, 0.0], "X": [0.19, 0.22, 0.1], "L": [0.96, 0.95, 0.96, 0.95], "Γ": [2.16]}, "splitting_of_top_two_valence_bands_from_its_parents_under_this_strain_eV": 0.05, "small_cells_own_highest_level_above_the_valence_edge_eV": 0.004, "structure_before_relaxing": {"cell_A": [[7.758, 0.0, 0.0], [0.0, 7.758, 0.0], [0.0, 0.0, 10.867]], "symbols": ["Si", "Si", "Si", "Si", "Si", "Si", "Si", "Si", "Si", "Si", "Si", "Si", "Si", "Si", "Si", "Si", "Si", "Si", "Si", "Ge", "Si", "Ge", "Si", "Ge", "Si", "Si", "Si", "Si", "Si", "Si", "Ge", "Si"], "positions_A": [[0.0, 0.0, 0.679], [1.94, 0.0, 2.038], [1.94, 1.94, 3.396], [0.0, 1.94, 4.755], [0.0, 0.0, 6.113], [1.94, 0.0, 7.471], [1.94, 1.94, 8.83], [0.0, 1.94, 10.188], [0.0, 3.879, 0.679], [1.94, 3.879, 2.038], [1.94, 5.819, 3.396], [0.0, 5.819, 4.755], [0.0, 3.879, 6.113], [1.94, 3.879, 7.471], [1.94, 5.819, 8.83], [0.0, 5.819, 10.188], [3.879, 0.0, 0.679], [5.819, 0.0, 2.038], [5.819, 1.94, 3.396], [3.879, 1.94, 4.755], [3.879, 0.0, 6.113], [5.819, 0.0, 7.471], [5.819, 1.94, 8.83], [3.879, 1.94, 10.188], [3.879, 3.879, 0.679], [5.819, 3.879, 2.038], [5.819, 5.819, 3.396], [3.879, 5.819, 4.755], [3.879, 3.879, 6.113], [5.819, 3.879, 7.471], [5.819, 5.819, 8.83], [3.879, 5.819, 10.188]]}, "structure_after_relaxing": {"cell_A": [[7.758, 0.0, 0.0], [0.0, 7.758, 0.0], [0.0, 0.0, 10.864]], "symbols": ["Si", "Si", "Si", "Si", "Si", "Si", "Si", "Si", "Si", "Si", "Si", "Si", "Si", "Si", "Si", "Si", "Si", "Si", "Si", "Ge", "Si", "Ge", "Si", "Ge", "Si", "Si", "Si", "Si", "Si", "Si", "Ge", "Si"], "positions_A": [[0.004, -0.0, 0.677], [1.932, -0.004, 2.042], [1.916, 1.943, 3.37], [0.007, 1.943, 4.741], [0.028, -0.001, 6.08], [1.932, -0.007, 7.469], [1.916, 1.94, 8.806], [0.004, 1.944, 10.187], [0.007, 3.88, 0.683], [1.932, 3.883, 2.042], [1.935, 5.815, 3.396], [0.004, 5.815, 4.748], [0.004, 3.879, 6.101], [1.933, 3.886, 7.47], [1.935, 5.818, 8.833], [0.028, 5.816, 10.209], [3.875, -0.02, 0.704], [5.826, -0.007, 2.037], [5.843, 1.939, 3.374], [3.872, 1.943, 4.742], [3.851, -0.021, 6.106], [5.826, 0.018, 7.447], [5.843, 1.964, 8.826], [3.876, 1.944, 10.189], [3.872, 3.9, 0.709], [5.826, 3.887, 2.037], [5.823, 5.819, 3.401], [3.875, 5.815, 4.75], [3.875, 3.898, 6.127], [5.826, 3.862, 7.45], [5.822, 5.793, 8.855], [3.851, 5.816, 10.212]]}}, "second_layer": {"material": "Si0.5625Ge0.4375", "cell": "one special quasirandom structure of 32 atoms", "unstrained_a_by_Vegards_law_A": 5.527, "mean_strain_in_plane_percent": -0.74, "strain_along_growth_axis_percent": 0.35, "mean_tensile_stress_in_plane_GPa": -1.0, "mean_bond_lengths_A": {"Ge–Ge": 2.43, "Si–Ge": 2.389, "Si–Si": 2.351}, "band_gap_eV": {"HSE06": 0.99, "HSE06 with spin–orbit coupling": 0.936}, "HSE06_valleys_above_conduction_edge_eV": {"Δ": [0.0, 0.0, 0.08], "X": [0.13, 0.13, 0.19], "L": [0.58, 0.58, 0.59, 0.57], "Γ": [1.77]}, "splitting_of_top_two_valence_bands_from_its_parents_under_this_strain_eV": 0.054, "small_cells_own_highest_level_above_the_valence_edge_eV": 0.007, "structure_before_relaxing": {"cell_A": [[7.758, 0.0, 0.0], [0.0, 7.758, 0.0], [0.0, 0.0, 11.132]], "symbols": ["Si", "Si", "Ge", "Si", "Si", "Si", "Ge", "Si", "Ge", "Si", "Si", "Si", "Ge", "Ge", "Si", "Ge", "Si", "Si", "Si", "Si", "Si", "Ge", "Si", "Ge", "Ge", "Ge", "Si", "Ge", "Ge", "Ge", "Si", "Ge"], "positions_A": [[0.0, 0.0, 0.696], [1.94, 0.0, 2.087], [1.94, 1.94, 3.479], [0.0, 1.94, 4.87], [0.0, 0.0, 6.262], [1.94, 0.0, 7.653], [1.94, 1.94, 9.044], [0.0, 1.94, 10.436], [0.0, 3.879, 0.696], [1.94, 3.879, 2.087], [1.94, 5.819, 3.479], [0.0, 5.819, 4.87], [0.0, 3.879, 6.262], [1.94, 3.879, 7.653], [1.94, 5.819, 9.044], [0.0, 5.819, 10.436], [3.879, 0.0, 0.696], [5.819, 0.0, 2.087], [5.819, 1.94, 3.479], [3.879, 1.94, 4.87], [3.879, 0.0, 6.262], [5.819, 0.0, 7.653], [5.819, 1.94, 9.044], [3.879, 1.94, 10.436], [3.879, 3.879, 0.696], [5.819, 3.879, 2.087], [5.819, 5.819, 3.479], [3.879, 5.819, 4.87], [3.879, 3.879, 6.262], [5.819, 3.879, 7.653], [5.819, 5.819, 9.044], [3.879, 5.819, 10.436]]}, "structure_after_relaxing": {"cell_A": [[7.758, 0.0, 0.0], [0.0, 7.758, 0.0], [0.0, 0.0, 11.093]], "symbols": ["Si", "Si", "Ge", "Si", "Si", "Si", "Ge", "Si", "Ge", "Si", "Si", "Si", "Ge", "Ge", "Si", "Ge", "Si", "Si", "Si", "Si", "Si", "Ge", "Si", "Ge", "Ge", "Ge", "Si", "Ge", "Ge", "Ge", "Si", "Ge"], "positions_A": [[-0.007, 0.02, 0.717], [1.932, -0.016, 2.057], [1.94, 1.925, 3.466], [-0.016, 1.902, 4.849], [0.021, -0.007, 6.215], [1.933, -0.017, 7.583], [1.91, 1.894, 9.014], [-0.018, 1.903, 10.417], [0.021, 3.858, 0.691], [1.93, 3.896, 2.109], [1.911, 5.834, 3.439], [0.003, 5.856, 4.822], [-0.008, 3.886, 6.186], [1.932, 3.897, 7.637], [1.939, 5.863, 8.986], [0.003, 5.858, 10.386], [3.885, -0.008, 0.744], [5.826, 0.002, 2.085], [5.82, 1.894, 3.495], [3.896, 1.902, 4.85], [3.859, 0.02, 6.241], [5.826, 0.003, 7.61], [5.847, 1.922, 9.04], [3.898, 1.902, 10.418], [3.858, 3.888, 0.72], [5.827, 3.876, 2.142], [5.847, 5.862, 3.467], [3.876, 5.857, 4.821], [3.888, 3.857, 6.215], [5.828, 3.875, 7.667], [5.819, 5.835, 9.012], [3.876, 5.858, 10.387]]}}, "superlattice_before_relaxing": {"cell_A": [[7.758, 0.0, 0.0], [0.0, 7.758, 0.0], [0.0, 0.0, 32.935]], "symbols": ["Si", "Si", "Si", "Si", "Si", "Si", "Si", "Si", "Si", "Si", "Si", "Si", "Si", "Si", "Si", "Si", "Si", "Si", "Si", "Ge", "Si", "Ge", "Si", "Ge", "Si", "Si", "Si", "Si", "Si", "Si", "Ge", "Si", "Si", "Si", "Si", "Si", "Si", "Si", "Si", "Si", "Si", "Si", "Si", "Ge", "Si", "Si", "Si", "Si", "Si", "Si", "Ge", "Si", "Si", "Si", "Ge", "Si", "Ge", "Si", "Si", "Si", "Ge", "Ge", "Si", "Ge", "Si", "Si", "Si", "Si", "Si", "Ge", "Si", "Ge", "Ge", "Ge", "Si", "Ge", "Ge", "Ge", "Si", "Ge", "Si", "Si", "Ge", "Si", "Ge", "Si", "Si", "Si", "Si", "Si", "Si", "Si", "Ge", "Ge", "Si", "Ge"], "positions_A": [[0.004, 7.758, 0.677], [1.932, 7.755, 2.042], [1.916, 1.943, 3.37], [0.007, 1.943, 4.741], [0.028, 7.758, 6.08], [1.932, 7.752, 7.469], [1.916, 1.94, 8.806], [0.004, 1.944, 10.187], [0.007, 3.88, 0.683], [1.932, 3.883, 2.042], [1.935, 5.815, 3.396], [0.004, 5.815, 4.748], [0.004, 3.879, 6.101], [1.933, 3.886, 7.47], [1.935, 5.818, 8.833], [0.028, 5.816, 10.209], [3.875, 7.739, 0.704], [5.826, 7.751, 2.037], [5.843, 1.939, 3.374], [3.872, 1.943, 4.742], [3.851, 7.738, 6.106], [5.826, 0.018, 7.447], [5.843, 1.964, 8.826], [3.876, 1.944, 10.189], [3.872, 3.9, 0.709], [5.826, 3.887, 2.037], [5.823, 5.819, 3.401], [3.875, 5.815, 4.75], [3.875, 3.898, 6.127], [5.826, 3.862, 7.45], [5.822, 5.793, 8.855], [3.851, 5.816, 10.212], [0.004, 7.758, 11.541], [1.932, 7.755, 12.906], [1.916, 1.943, 14.233], [0.007, 1.943, 15.605], [0.007, 3.88, 11.547], [1.932, 3.883, 12.906], [1.935, 5.815, 14.26], [0.004, 5.815, 15.612], [3.875, 7.739, 11.568], [5.826, 7.751, 12.9], [5.843, 1.939, 14.238], [3.872, 1.943, 15.606], [3.872, 3.9, 11.573], [5.826, 3.887, 12.901], [5.823, 5.819, 14.265], [3.875, 5.815, 15.614], [7.751, 0.02, 17.013], [1.932, 7.742, 18.353], [1.94, 1.925, 19.762], [7.743, 1.902, 21.145], [0.021, 7.751, 22.51], [1.933, 7.741, 23.879], [1.91, 1.894, 25.309], [7.741, 1.903, 26.712], [0.021, 3.858, 16.987], [1.93, 3.896, 18.405], [1.911, 5.834, 19.734], [0.003, 5.856, 21.118], [7.75, 3.886, 22.482], [1.932, 3.897, 23.933], [1.939, 5.863, 25.281], [0.003, 5.858, 26.682], [3.885, 7.751, 17.039], [5.826, 0.002, 18.38], [5.82, 1.894, 19.79], [3.896, 1.902, 21.146], [3.859, 0.02, 22.537], [5.826, 0.003, 23.906], [5.847, 1.922, 25.336], [3.898, 1.902, 26.713], [3.858, 3.888, 17.015], [5.827, 3.876, 18.438], [5.847, 5.862, 19.763], [3.876, 5.857, 21.117], [3.888, 3.857, 22.511], [5.828, 3.875, 23.963], [5.819, 5.835, 25.308], [3.876, 5.858, 26.683], [7.751, 0.02, 28.106], [1.932, 7.742, 29.446], [1.94, 1.925, 30.855], [7.743, 1.902, 32.238], [0.021, 3.858, 28.08], [1.93, 3.896, 29.498], [1.911, 5.834, 30.827], [0.003, 5.856, 32.21], [3.885, 7.751, 28.132], [5.826, 0.002, 29.473], [5.82, 1.894, 30.883], [3.896, 1.902, 32.239], [3.858, 3.888, 28.108], [5.827, 3.876, 29.53], [5.847, 5.862, 30.856], [3.876, 5.857, 32.21]]}, "superlattice_after_relaxing": {"cell_A": [[7.758, 0.0, 0.0], [0.0, 7.758, 0.0], [0.0, 0.0, 32.935]], "symbols": ["Si", "Si", "Si", "Si", "Si", "Si", "Si", "Si", "Si", "Si", "Si", "Si", "Si", "Si", "Si", "Si", "Si", "Si", "Si", "Ge", "Si", "Ge", "Si", "Ge", "Si", "Si", "Si", "Si", "Si", "Si", "Ge", "Si", "Si", "Si", "Si", "Si", "Si", "Si", "Si", "Si", "Si", "Si", "Si", "Ge", "Si", "Si", "Si", "Si", "Si", "Si", "Ge", "Si", "Si", "Si", "Ge", "Si", "Ge", "Si", "Si", "Si", "Ge", "Ge", "Si", "Ge", "Si", "Si", "Si", "Si", "Si", "Ge", "Si", "Ge", "Ge", "Ge", "Si", "Ge", "Ge", "Ge", "Si", "Ge", "Si", "Si", "Ge", "Si", "Ge", "Si", "Si", "Si", "Si", "Si", "Si", "Si", "Ge", "Ge", "Si", "Ge"], "positions_A": [[0.001, 7.749, 0.672], [1.933, 7.756, 2.03], [1.91, 1.949, 3.35], [0.01, 1.945, 4.734], [0.031, 7.754, 6.068], [1.933, 7.751, 7.463], [1.916, 1.941, 8.801], [0.006, 1.947, 10.185], [-0.007, 3.889, 0.65], [1.933, 3.881, 2.001], [1.941, 5.808, 3.373], [0.007, 5.812, 4.729], [0.006, 3.881, 6.092], [1.933, 3.886, 7.463], [1.936, 5.816, 8.829], [0.029, 5.812, 10.209], [3.879, 7.776, 0.698], [5.826, 7.752, 2.033], [5.849, 1.941, 3.367], [3.87, 1.945, 4.726], [3.849, 7.738, 6.094], [5.826, 0.017, 7.44], [5.844, 1.966, 8.821], [3.875, 1.947, 10.188], [3.887, 3.861, 0.676], [5.826, 3.885, 2.025], [5.818, 5.817, 3.391], [3.873, 5.811, 4.74], [3.874, 3.897, 6.118], [5.826, 3.862, 7.44], [5.822, 5.789, 8.851], [3.85, 5.812, 10.212], [0.004, 7.76, 11.534], [1.932, 7.756, 12.896], [1.918, 1.925, 14.249], [0.0, 1.911, 15.608], [0.012, 3.879, 11.557], [1.932, 3.882, 12.932], [1.933, 5.834, 14.271], [-0.004, 5.847, 15.619], [3.876, 7.739, 11.561], [5.826, 7.753, 12.892], [5.841, 1.933, 14.241], [3.879, 1.91, 15.62], [3.868, 3.9, 11.584], [5.826, 3.886, 12.909], [5.825, 5.827, 14.262], [3.883, 5.848, 15.61], [7.753, 0.002, 16.991], [1.932, 7.733, 18.342], [1.94, 1.923, 19.749], [7.743, 1.901, 21.137], [0.021, 7.753, 22.51], [1.932, 7.742, 23.88], [1.908, 1.891, 25.316], [7.74, 1.901, 26.725], [0.018, 3.875, 16.982], [1.93, 3.903, 18.401], [1.91, 5.835, 19.736], [0.002, 5.858, 21.118], [7.749, 3.884, 22.481], [1.932, 3.896, 23.936], [1.939, 5.865, 25.286], [0.004, 5.863, 26.693], [3.884, 7.729, 17.018], [5.826, -0.0, 18.366], [5.819, 1.889, 19.782], [3.895, 1.9, 21.139], [3.859, 0.022, 22.537], [5.826, 0.005, 23.909], [5.846, 1.92, 25.346], [3.897, 1.899, 26.726], [3.861, 3.911, 17.012], [5.827, 3.876, 18.439], [5.848, 5.865, 19.759], [3.877, 5.859, 21.116], [3.889, 3.855, 22.509], [5.828, 3.874, 23.969], [5.819, 5.838, 25.316], [3.875, 5.864, 26.694], [7.751, 0.022, 28.128], [1.931, 7.744, 29.474], [1.939, 1.933, 30.882], [7.736, 1.93, 32.264], [0.023, 3.859, 28.088], [1.93, 3.896, 29.51], [1.91, 5.828, 30.846], [0.003, 5.829, 32.232], [3.885, 7.752, 28.155], [5.825, 0.003, 29.502], [5.819, 1.908, 30.899], [3.902, 1.93, 32.266], [3.854, 3.89, 28.116], [5.826, 3.878, 29.533], [5.847, 5.851, 30.874], [3.875, 5.828, 32.232]]}, "run_times": ["r²SCAN+rVV10 relaxation of a strained layer in VASP, 2 runs (32 atoms): 563 to 806 s each on 16 vCPUs (AMD EPYC).", "r²SCAN and HSE06 levels of a strained layer in VASP, 2 runs (32 atoms): 477 to 1,157 s each on 16 vCPUs (AMD EPYC).", "r²SCAN levels of a strained layer, without and with spin–orbit coupling, in VASP, 2 runs (32 atoms): 188 to 377 s each on 16 vCPUs (AMD EPYC).", "r²SCAN relaxation of the superlattice in VASP (96 atoms): 343 s on 60 vCPUs (Intel Xeon)."]}